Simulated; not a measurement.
{"formula": "Ba2Zn3In", "space_group": "Fmmm", "property": "Bader charges", "method": {"name": "r²SCAN, with Bader's analysis of the density", "program": "our DFT code", "known_error": "In our tests on over 100 crystals, our DFT code's and VASP's mean charges of an element differed by 0.01 e in the median, and by about 0.3 e at most, in perchlorates, where our DFT code's match a calculation with all the electrons."}, "notes": ["A Bader charge is not an oxidation state: in a salt it's usually smaller, and in an alloy it also counts how the atoms share the space.", "Our own script averages the atoms' charges, and gives any maximum of the density on a bond between two like atoms of a non-metal or metalloid to those atoms.", "Electrons between the atoms, as in an electride, count as an atom's unless the density has a maximum there."], "caution": "The crystal's structure or ground state is in some doubt; see the notes after the results.", "structure": {"cell": {"a": 9.4, "b": 9.413, "c": 16.496}, "sites": [["Ba", "8f", 0.25, 0.25, 0.25], ["Ba", "8g", 0.2349, 0, 0], ["Zn", "8i", 0, 0, 0.1648], ["Zn", "16m", 0, 0.2486, 0.0809], ["In", "8i", 0, 0, 0.337]], "relaxed_in": "r²SCAN", "starting_structure": "a calculated one from the Alexandria database"}, "values": {"mean_charges_e": {"Ba": 1.21, "Zn": -0.52, "In": -0.86}, "mean_basin_volumes_Å3": {"Ba": 30.4, "Zn": 28.0, "In": 37.7}}, "ground_state": {"method": "r²SCAN", "program": "our DFT code", "energy_above_hull_meV_per_atom": 72, "magnetic_order": "none"}, "notes_on_the_results": {"notes": ["The remaining notes are on the crystal's structure and ground state.", "Another structure of this formula, one from Alexandria in space group Cm, lies 9 meV per atom below the crystal."]}, "run_times": {"this_property": ["Our DFT code, r²SCAN single point with Bader charges (12 atoms, 243 k-points): 14 s on 16 vCPUs (AMD EPYC)."]}}